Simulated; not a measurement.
{"formula": "LaPdZn2Ga", "space_group": "Imm2", "property": "electric field gradients and quadrupole couplings", "method": {"name": "r²SCAN", "program": "our DFT code", "known_error": "In our tests on 74 crystals, 83 quadrupole couplings of various elements lay typically 10% from the measured ones, and within 25% four times in five, though small ones can be far off."}, "notes": ["The gradients are for atoms at rest. Vzz is the tensor's principal value of largest size. A coupling is the size of eQVzz/h, for the isotope's tabulated quadrupole moment Q (Stone, IAEA, INDC(NDS)-0833, 2021). A site's number counts its element's sites in the structure's order.", "The gradient at Pd is what is left of large parts that cancel. In our repeats of gradients over 0.3 × 10²¹ V/m² that passed our other checks, our DFT code's and VASP's sizes differed by over a quarter at 3 of 36 sites of Pd and 12 of 55 of Pt."], "caution": "Some of these results are doubtful; see the notes after them.", "structure": {"cell": {"a": 4.465, "b": 4.517, "c": 9.664}, "sites": [["La", "2a", 0, 0, 0], ["Pd", "2b", 0, 0.5, 0.2576], ["Zn", "2a", 0, 0, 0.6299], ["Zn", "2b", 0, 0.5, 0.7494], ["Ga", "2a", 0, 0, 0.3741]], "relaxed_in": "r²SCAN", "starting_structure": "a calculated one from the Alexandria database"}, "values": {"sites": {"La": {"Vzz_1e21_V_per_m2": -1.97, "asymmetry": 0.98, "isotope": "139La", "quadrupole_coupling_size_MHz": 9.8, "highest_NQR_line_MHz": 1.88}, "Pd": {"Vzz_1e21_V_per_m2": 10.9, "asymmetry": 0.38, "isotope": "105Pd", "quadrupole_coupling_size_MHz": 174, "highest_NQR_line_MHz": 50.9}, "Zn1": {"Vzz_1e21_V_per_m2": 1.46, "asymmetry": 0.01, "isotope": "67Zn", "quadrupole_coupling_size_MHz": 4.29, "highest_NQR_line_MHz": 1.29}, "Zn2": {"Vzz_1e21_V_per_m2": 0.66, "asymmetry": 0.78, "isotope": "67Zn", "quadrupole_coupling_size_MHz": 1.94, "highest_NQR_line_MHz": 0.532}, "Ga": {"Vzz_1e21_V_per_m2": 1.07, "asymmetry": 0.32, "Vzz_axis": "along c (towards a neighbouring Zn)", "isotope": "69Ga", "quadrupole_coupling_size_MHz": 4.41, "highest_NQR_line_MHz": 2.24}}}, "ground_state": {"method": "r²SCAN", "program": "our DFT code", "energy_above_hull_meV_per_atom": 61, "magnetic_order": "none"}, "notes_on_the_results": {"notes": ["At Ga, a coarser mesh of k-points changes the gradient by 9%.", "By Löwdin's projections, Ga's p orbital along the axis of Vzz holds 1.01 electrons, and the two across it 0.98 each on average. These counts move charge from anions to cations, so they compare only between sites with like neighbours, and to about 0.03 electron. In our tests an imbalance of under 0.2 electron followed the gradient poorly.", "At La, Pd, Zn1 and Zn2, a coarser mesh of k-points may change the gradient by up to a quarter, or by 0.04 × 10²¹ V/m² where it is small.", "Where the asymmetry is near 1, Vzz's sign and axis say little."]}, "run_times": {"this_property": ["Our DFT code, r²SCAN single point with electric field gradients (5 atoms, 3,888 k-points): 42 s on 16 vCPUs (Intel Xeon).", "Our DFT code, r²SCAN single point with electric field gradients (5 atoms, 2,000 k-points): 80 s on 4 vCPUs (Intel Xeon).", "Our DFT code, r²SCAN single point (5 atoms, 972 k-points): 24 s on 4 vCPUs (AMD EPYC).", "Together these used 18 vCPU-minutes."]}}